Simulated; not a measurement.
{"formula": "ErPdP", "space_group": "Pnma", "property": "optical response and colour of a metal", "method": {"name": "r²SCAN", "program": "our DFT code", "known_error": "In our tests on 21 metals, its reflectance near 633 nm missed the measured one by 4 percentage points in the median, but by 19 to 28 in copper, TiN and AuAl₂, and in an earlier test by 38 in VN."}, "notes": ["The spectrum is that of independent particles, without local fields or spin–orbit coupling. The free electrons' damping isn't calculated, but taken as 0.1 eV. The transitions between bands are smeared by 0.1 eV, and their lifetimes, which would smooth peaks and dips, are left out.", "A reflectance is a flat surface's at normal incidence, and the colour is that of its mirror reflection in daylight. They and ε are means over polarisations. The film is free-standing and has that mean ε, and the sunlight is AM1.5G. The sphere is far smaller than the wavelength, and a value for a range is a mean over photon energy.", "The 4f electrons of Er are held in the core, so every transition from or to them is missing.", "The remaining notes are on the crystal's structure and ground state.", "Er is calculated as trivalent, with its 4f electrons held in the core, so their moment and levels are left out. Its PAW file is pslibrary's, regenerated with an added f projector that was set by agreement with VASP."], "caution": "Some of these results are doubtful; see the notes after them.", "structure": {"cell": {"a": 6.867, "b": 3.965, "c": 7.685}, "sites": [["Er", "4c", 0.032, 0.25, 0.1887], ["Pd", "4c", 0.1484, 0.25, 0.5616], ["P", "4c", 0.2475, 0.25, 0.8773]], "relaxed_in": "r²SCAN", "starting_structure": "a calculated one from the Materials Project"}, "values": {"unscreened_plasma_energy_of_free_electrons_eV": null, "polarisation_of_plasmon_and_onset": "none, as they are those of the mean ε", "lowest_plasmon_eV": null, "interband_onset_eV": null, "reflectance_percent": {"450 nm": 45, "550 nm": 46, "633 nm": 45, "650 nm": 45}, "permittivity_at_633_nm": {"ε1": 16, "ε2": 15}, "interband_ε2": {"0.5 eV": 7.5, "0.75 eV": 9.2, "1 eV": 12, "1.25 eV": 9.4, "1.5 eV": 11, "2 eV": 16, "3 eV": 16, "5 eV": 8.3}, "colour_CIELAB": {"L*": 73, "a*": 0, "b*": 1, "C*": 1}, "sunlight_absorbed_by_an_opaque_piece_percent": 56, "daylight_through_a_10_nm_film_percent": 24, "width_of_hyperbolic_range_eV": 0.0, "absorption_of_a_small_sphere_in_water_um2_per_um3": {"400 to 700 nm": 9.8, "700 to 1350 nm": 2.7}, "mean_interband_ε2_from_800_to_2500_nm": 9.9}, "ground_state": {"method": "r²SCAN", "program": "our DFT code", "energy_above_hull_meV_per_atom": 0, "magnetic_order_without_4f_moments": "none"}, "notes_on_the_results": {"notes": ["In this method it is a semimetal, whose few free carriers depend on how the Fermi level is smeared. Their plasma energy comes out about 0.5 eV (0.2 along a, 0.7 along b and 0.4 along c), which is too rough to count as a value, and the plasmon gets none either.", "Up to 8 eV, the mean ε₂ of the transitions between bands has local peaks of 12 at 1.0 eV and 17 at 2.3 eV. It is already over 1 at 0.3 eV, the lowest energy that is looked at, so no onset is given.", "At 633 nm, depending on the polarisation, it reflects 46% along a, 42% along b and 48% along c, a contrast of 6 points.", "The absorption of a small sphere of it in water has no strong, clear peak between 0.5 and 5 eV, but rises to 52 μm² per μm³ by 5 eV. The sphere's plasmon needs ε₁ near −3.5 and a small ε₂.", "From 4.34 eV to 4.97 eV, ε₁ is negative for one polarisation and positive for another, and that is the widest of several such stretches. But to count as hyperbolic it has to be larger in size than ε₂ in both, and no such range is 0.05 eV wide. Within that stretch it comes nearest at 4.64 eV, where ε is 0.39 + 11i along a, 1.5 + 9.0i along b and −1.2 + 9.0i along c.", "The remaining notes are on the crystal's structure and ground state.", "Learned potentials relaxed some other structures of this formula and put them higher, and DFT didn't calculate them, so one may still be lower.", "The ground state's bands, in r²SCAN, touch or overlap only slightly, and that functional can close a real gap."]}, "run_times": {"this_property": ["Our DFT code, r²SCAN single point with independent-particle optics (12 atoms, 168 k-points, 102 empty bands): 48 min on 4 vCPUs (AMD EPYC)."]}}